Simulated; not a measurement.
{"formula": "MnN", "space_group": "P6_3/mmc", "property": "Bader charges", "method": {"name": "r²SCAN, with Bader's analysis of the density", "program": "our DFT code", "known_error": "In our tests on over 100 crystals, our DFT code's and VASP's mean charges of an element differed by 0.01 e in the median, and by about 0.3 e at most, in perchlorates, where our DFT code's match a calculation with all the electrons."}, "notes": ["A Bader charge is not an oxidation state: in a salt it's usually smaller, and in an alloy it also counts how the atoms share the space.", "Our own script averages the atoms' charges, and gives any maximum of the density on a bond between two like atoms of a non-metal or metalloid to those atoms.", "Electrons between the atoms, as in an electride, count as an atom's unless the density has a maximum there.", "The remaining notes are on the crystal's structure and ground state.", "r²SCAN can give a metal moments that are too large, or that the real one lacks, and can choose the wrong order.", "r²SCAN's large moments on Mn made several metals' volumes over 5% too large in our tests."], "caution": "The crystal's structure or ground state is in some doubt; see the notes after the results.", "values": {"mean_charges_e": {"Mn": 1.48, "N": -1.48}, "mean_basin_volumes_Å3": {"Mn": 7.8, "N": 10.6}}, "structure": {"cell": {"a": 2.899, "c": 5.076}, "sites": [["Mn", "2a", 0, 0, 0], ["N", "2c", "1/3", "2/3", 0.25]], "relaxed_in": "r²SCAN", "starting_structure": "a guess, made by putting other elements into a known structure and scaling its cell"}, "ground_state": {"method": "r²SCAN", "program": "our DFT code", "energy_above_hull_meV_per_atom": 126, "magnetic_order": "antiferromagnetic"}, "notes_on_the_results": {"notes": ["The remaining notes are on the crystal's structure and ground state.", "The crystal lies 126 meV per atom above another structure of this formula, one from the Materials Project in space group Fm-3m.", "A non-collinear magnetic order, of which none was calculated, is likely to be lower.", "In its magnetic order, a distortion shifts atoms by up to 0.05 Å, which is averaged out in the structure that is given."]}, "run_times": {"this_property": ["Our DFT code, r²SCAN single point with Bader charges (16 atoms, 2,016 k-points, spin-polarised): 90 s on 16 vCPUs (AMD EPYC)."]}}